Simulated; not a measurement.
{"formula": "Tl3Fe2PaO6", "space_group": "P-3m1", "property": "Bader charges", "method": {"name": "r²SCAN+U (U = 2.5 eV on Fe), with Bader's analysis of the density", "program": "our DFT code", "known_error": "In our tests on over 100 crystals, our DFT code's and VASP's mean charges of an element differed by 0.01 e in the median, and by about 0.3 e at most, in perchlorates, where our DFT code's match a calculation with all the electrons."}, "notes": ["Sites are numbered by element in the order of the structure's list, and are given only where an element's atoms differ by 0.05 e or more.", "A Bader charge is not an oxidation state: in a salt it's usually smaller, and in an alloy it also counts how the atoms share the space.", "Our own script averages the atoms' charges, and gives any maximum of the density on a bond between two like atoms of a non-metal or metalloid to those atoms.", "The values leave out spin–orbit coupling.", "The remaining notes are on the crystal's structure and ground state.", "Few compounds of Pa have been made, so a missing competing phase is likelier than usual.", "In our tests on oxides, the gap in r²SCAN with a U missed measured ones by 0.5 eV on average, and was about as often too wide as too narrow.", "With spin–orbit coupling a gap in r²SCAN+U is usually too narrow, so it needn't be nearer the real one than the gap without.", "r²SCAN+U can choose the wrong magnetic order, or give one to a crystal that really has none."], "structure": {"cell": {"a": 6.202, "c": 7.204}, "sites": [["Tl", "1a", 0, 0, 0], ["Tl", "2d", "1/3", "2/3", 0.2581], ["Fe", "2d", "1/3", "2/3", 0.6821], ["Pa", "1b", 0, 0, 0.5], ["O", "6i", 0.1605, 0.8395, 0.6848]], "relaxed_in": "r²SCAN+U (U = 2.5 eV on Fe)", "starting_structure": "a calculated one from the Alexandria database"}, "values": {"mean_charges_e": {"Tl": 0.67, "Fe": 1.33, "Pa": 2.97, "O": -1.28}, "charges_of_unlike_sites_e": {"Tl1": 0.75, "Tl2": 0.64}, "mean_basin_volumes_Å3": {"Tl": 32.9, "Fe": 14.8, "Pa": 15.4, "O": 16.0}}, "ground_state": {"method": "r²SCAN+U", "program": "our DFT code", "energy_above_hull_meV_per_atom": 131, "magnetic_order": "antiferromagnetic"}, "run_times": {"this_property": ["Our DFT code, r²SCAN+U single point with Bader charges (24 atoms, 108 k-points, spin-polarised): 61 s on 16 vCPUs (Intel Xeon)."]}}